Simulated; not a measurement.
{"formula": "Hf8N5", "space_group": "P-4m2", "property": "relaxed structure and formation energy", "method": {"name": "r²SCAN", "program": "dft", "known_error": "On compounds other than oxides and halides in our tests, it missed measured formation enthalpies by 0.06 eV per atom and volumes by 1.6% on average. Its competing phases and elements may have used any of our builds. Put on one zero, their energies agreed within 0.13 meV per atom in nine of ten, but about one magnetic run in fifty ended in another state."}, "notes": ["A learned potential took the relaxation's first steps, and DFT finished it. No distortion of lower symmetry was looked for, except any that an order of spins or orbitals brings, so the crystal may be unstable against one.", "The values with spin–orbit coupling rest on a further run, with no atom moved. All the others leave it out.", "The hull is built from a list of measured and predicted phases of these elements, in the same method. Most of those were relaxed by a learned potential and then loosely by DFT, which in a few left the potential's cell as it was.", "In our tests the cohesive energies of 22 transition metals missed by 0.4 eV per atom on average, and a compound carries its elements' errors in proportion.", "The states at the Fermi level are averaged over about 0.1 eV.", "A label such as Hf1 counts that element's sites, in the structure's order.", "The formation energy is relative to hcp Hf and N₂ molecules.", "Our list of phases has no other structure of this formula, so none was compared."], "values": {"formation_energy_eV_per_atom": -1.476, "energy_above_hull_meV_per_atom": 76, "cohesive_energy_eV_per_atom": 7.23, "band_gap_eV": 0.0, "states_at_fermi_level_per_eV_per_atom": 0.43, "unenhanced_sommerfeld_coefficient_mJ_per_K2_per_mol_of_atoms": 1.02, "density_g_per_cm3": 13.42, "volume_Å3_per_atom": 14.25, "magnetic_order": "none", "formation_energy_with_spin_orbit_eV_per_atom": -1.475, "band_gap_with_spin_orbit_eV": 0.0, "states_at_fermi_level_with_spin_orbit_per_eV_per_atom": 0.44, "dimensions_of_bonding": 3, "is_polar": false, "nearest_neighbours_Å": {"Hf–N": 2.15}, "neighbours": {"Hf1 and Hf4": "3 N at 2.23 to 2.25 Å and 12 Hf at 3.10 to 3.31 Å", "Hf2": "4 N (1 at 2.23, 2 at 2.25 and 1 at 2.35 Å) and 12 Hf at 3.10 to 3.32 Å", "Hf3": "5 N (1 at 2.15 and 4 at 2.25 Å) and 12 Hf at 3.11 to 3.32 Å", "N1, N3 and N4": "6 Hf at 2.15 to 2.25 Å", "N2": "6 Hf (4 at 2.25 and 2 at 2.35 Å)"}, "lowest_mixture_of_other_formulas": [{"formula": "Hf3N2", "space_group": "R-3m", "share_of_atoms": 0.897, "formation_energy_eV_per_atom": -1.608, "structure_is_from": "the Materials Project"}, {"formula": "Hf3N", "space_group": "P6_322", "share_of_atoms": 0.103, "formation_energy_eV_per_atom": -1.051, "structure_is_from": "Alexandria"}], "energy_above_that_mixture_meV_per_atom": 76}, "structure": {"cell": {"a": 4.499, "c": 9.154}, "sites": [["Hf", "2e", 0, 0, 0.2457], ["Hf", "2f", 0.5, 0.5, 0.2563], ["Hf", "2g", 0, 0.5, 0.0109], ["Hf", "2g", 0, 0.5, 0.4896], ["N", "1a", 0, 0, 0], ["N", "1b", 0.5, 0.5, 0], ["N", "1c", 0.5, 0.5, 0.5], ["N", "2g", 0, 0.5, 0.2462]], "relaxed_in": "r²SCAN", "before_relaxation": {"source": "a calculated one, made by putting other elements into a structure from the Materials Project or the Crystallography Open Database and relaxing it with the learned potential PET-OMat", "space_group": "P-4m2", "cell": {"a": 4.513, "c": 9.163}, "sites": [["Hf", "2e", 0, 0, 0.244], ["Hf", "2f", 0.5, 0.5, 0.2553], ["Hf", "2g", 0, 0.5, 0.0113], ["Hf", "2g", 0, 0.5, 0.4902], ["N", "1a", 0, 0, 0], ["N", "1b", 0.5, 0.5, 0], ["N", "1c", 0.5, 0.5, 0.5], ["N", "2g", 0, 0.5, 0.2476]]}}, "notes_on_the_results": {"notes": ["Through their 3 N, Hf1 and Hf4 each share edges with 2 Hf, and corners with 11 Hf (Hf–N–Hf 90 to 180°). Through its 4 N, Hf2 shares edges with 4 Hf, and corners with 12 Hf (Hf–N–Hf 90 to 180°). Through its 5 N, Hf3 shares edges with 8 Hf, and corners with 9 Hf (Hf–N–Hf 93 to 180°).", "No lower state came from starting with parallel or opposed spins."]}, "run_times": {"relaxation_and_ground_state": ["The learned potential PET-MAD, first guess at the structure, which DFT may not use (13 atoms): 11 s on 4 vCPUs (Intel Xeon).", "r²SCAN single point, 13 runs: from 15 s (13 atoms, 196 k-points, light settings) to 3.3 min (26 atoms, 98 k-points, spin-polarised, light settings) on 4 vCPUs, summing to 13 min.", "r²SCAN relaxation (13 atoms, 192 k-points, 5 steps): 83 s on 4 vCPUs (AMD EPYC).", "r²SCAN single point with band energies (13 atoms, 216 k-points, bands at 126 k-points): 1.7 min on 4 vCPUs (Intel Xeon Platinum 8488C).", "r²SCAN single point with density of states (13 atoms, 128 k-points, 1,024-point k-mesh for the density of states): 58 s on 4 vCPUs (Intel Xeon Platinum 8488C).", "r²SCAN+SOC single point with density of states (13 atoms, 128 k-points, 1,024-point k-mesh for the density of states): 6.2 min on 4 vCPUs (Intel Xeon Platinum 8488C).", "Together these used 92 vCPU-minutes."]}}